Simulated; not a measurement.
{"series": "Bi adatoms at steps of Au", "what_changes": "the step", "about": "These values are gathered from the members' own records, and the series may have further members that aren't given here. A pair of members is compared in the methods that have both. The methods disagree on it if two put it in opposite orders, each by more than any stated margin, and it's otherwise too close to tell if one is within that margin. Signs are counted likewise. A percentage is null where the mean size is within the margin. Agreement between methods doesn't show that they're right.", "quantities": [{"quantity": "barrier for hopping along the step's foot, in eV", "methods_and_checks": ["Plane-wave PAW in the DFT code. Sites and paths were searched on a learned potential that was corrected to each member's first method, and were converged in every semilocal one, while any hybrid's values are single points. The steps lie only four to six rows apart, and wider terraces weren't tried. That, the slab's thinness and its k-mesh can each move a small value by a large part of itself. A barrier for hopping is the highest saddle on the lowest route that was found from the adatom's lowest site to a copy of it, less that site's energy. Against 5 measured barriers along steps, r²SCAN+rVV10's median error is 35% (0.27 eV), and against 10 measured Ehrlich–Schwoebel barriers it is 0.15 eV (120% of their mean size), with 0.68 eV the worst. PBEsol's are 39% and 136%, and RPBE's 30% and 98%. Always guessing the median measured value would err by 18% and 0.05 eV (44%), so both miss our marks. It was noticed afterwards that one measured descent probably counts from a trap at the step's brink. Counted so, r²SCAN+rVV10's median error falls to 0.10 eV (85%), which still misses. Real steps have kinks, at which descent can be easier."], "members": [{"member": "a B step (with a triangular microfacet) of Au(111)", "r²SCAN+rVV10": 0.454, "PBEsol": 0.461, "RPBE": 0.352}, {"member": "a close-packed step of Au(100)", "r²SCAN+rVV10": 0.395, "PBEsol": 0.412, "RPBE": 0.335}, {"member": "an A step (with a square microfacet) of Au(111)", "r²SCAN+rVV10": 0.525, "PBEsol": 0.55, "RPBE": 0.481}], "agreement": {"margin": 0.02, "all methods": {"on_each_member's_sign": {"agree": 3, "disagree": 0}, "on_each_pair's_order": {"agree": 2, "disagree": 0, "too_close_to_tell": 1}}, "PBEsol against r²SCAN+rVV10": {"on_each_member's_sign": {"agree": 3, "disagree": 0}, "on_each_pair's_order": {"agree": 3, "disagree": 0}, "mean_difference": 0.0163, "mean_absolute_difference_as_percent_of_the_mean_size": 3.6, "mean_absolute_difference_in_changes_between_members_as_percent_of_their_mean_size": 13.8}, "RPBE against r²SCAN+rVV10": {"on_each_member's_sign": {"agree": 3, "disagree": 0}, "on_each_pair's_order": {"agree": 2, "disagree": 0, "too_close_to_tell": 1}, "mean_difference": -0.0687, "mean_absolute_difference_as_percent_of_the_mean_size": 15.0, "mean_absolute_difference_in_changes_between_members_as_percent_of_their_mean_size": 44.6}}}, {"quantity": "Ehrlich–Schwoebel barrier, by a hop, in eV", "methods_and_checks": ["Plane-wave PAW in the DFT code. Sites and paths were searched on a learned potential that was corrected to each member's first method, and were converged in every semilocal one, while any hybrid's values are single points. The steps lie only four to six rows apart, and wider terraces weren't tried. That, the slab's thinness and its k-mesh can each move a small value by a large part of itself. An Ehrlich–Schwoebel barrier is the descent's saddle less that of the terrace's hop. Against 5 measured barriers along steps, r²SCAN+rVV10's median error is 35% (0.27 eV), and against 10 measured Ehrlich–Schwoebel barriers it is 0.15 eV (120% of their mean size), with 0.68 eV the worst. PBEsol's are 39% and 136%, and RPBE's 30% and 98%. Always guessing the median measured value would err by 18% and 0.05 eV (44%), so both miss our marks. It was noticed afterwards that one measured descent probably counts from a trap at the step's brink. Counted so, r²SCAN+rVV10's median error falls to 0.10 eV (85%), which still misses. Real steps have kinks, at which descent can be easier."], "members": [{"member": "a B step (with a triangular microfacet) of Au(111)", "r²SCAN+rVV10": 0.385, "PBEsol": 0.398, "RPBE": 0.337}, {"member": "a close-packed step of Au(100)", "r²SCAN+rVV10": 0.216, "PBEsol": 0.249, "RPBE": 0.143}, {"member": "an A step (with a square microfacet) of Au(111)"}]}, {"quantity": "Ehrlich–Schwoebel barrier, by exchange, in eV", "methods_and_checks": ["Plane-wave PAW in the DFT code. Sites and paths were searched on a learned potential that was corrected to each member's first method, and were converged in every semilocal one, while any hybrid's values are single points. The steps lie only four to six rows apart, and wider terraces weren't tried. That, the slab's thinness and its k-mesh can each move a small value by a large part of itself. An Ehrlich–Schwoebel barrier is the descent's saddle less that of the terrace's hop. Against 5 measured barriers along steps, r²SCAN+rVV10's median error is 35% (0.27 eV), and against 10 measured Ehrlich–Schwoebel barriers it is 0.15 eV (120% of their mean size), with 0.68 eV the worst. PBEsol's are 39% and 136%, and RPBE's 30% and 98%. Always guessing the median measured value would err by 18% and 0.05 eV (44%), so both miss our marks. It was noticed afterwards that one measured descent probably counts from a trap at the step's brink. Counted so, r²SCAN+rVV10's median error falls to 0.10 eV (85%), which still misses. Real steps have kinks, at which descent can be easier."], "members": [{"member": "a B step (with a triangular microfacet) of Au(111)", "r²SCAN+rVV10": -0.081, "PBEsol": -0.076, "RPBE": -0.053}, {"member": "a close-packed step of Au(100)", "r²SCAN+rVV10": -0.054, "PBEsol": -0.031, "RPBE": -0.133}, {"member": "an A step (with a square microfacet) of Au(111)"}]}, {"quantity": "energy at the step's foot, from the terrace, in eV", "methods_and_checks": ["Plane-wave PAW in the DFT code. Sites and paths were searched on a learned potential that was corrected to each member's first method, and were converged in every semilocal one, while any hybrid's values are single points. The steps lie only four to six rows apart, and wider terraces weren't tried. That, the slab's thinness and its k-mesh can each move a small value by a large part of itself. It is negative where the step's foot binds the adatom more strongly than the terrace does. It wasn't checked against measurements."], "members": [{"member": "a B step (with a triangular microfacet) of Au(111)", "r²SCAN+rVV10": -0.548, "PBEsol": -0.583, "RPBE": -0.369}, {"member": "a close-packed step of Au(100)", "r²SCAN+rVV10": 0.02, "PBEsol": 0.01, "RPBE": 0.1}, {"member": "an A step (with a square microfacet) of Au(111)"}]}, {"quantity": "adsorption energy at the step's foot, in eV", "methods_and_checks": ["Plane-wave PAW in the DFT code. Sites and paths were searched on a learned potential that was corrected to each member's first method, and were converged in every semilocal one, while any hybrid's values are single points. The steps lie only four to six rows apart, and wider terraces weren't tried. That, the slab's thinness and its k-mesh can each move a small value by a large part of itself. An adsorption energy is from the clean slab and the free atom, and is negative where the atom binds. Against 26 measured adsorption energies of metal atoms, nearly all on metals, r²SCAN+rVV10's median error is 26% (0.53 eV; always guessing the measured median gives 15%), and it binds too strongly in 21. That misses our mark of 10%."], "members": [{"member": "a B step (with a triangular microfacet) of Au(111)", "r²SCAN+rVV10": -3.466, "PBEsol": -3.881, "RPBE": -2.672}, {"member": "a close-packed step of Au(100)", "r²SCAN+rVV10": -3.505, "PBEsol": -3.902, "RPBE": -2.733}, {"member": "an A step (with a square microfacet) of Au(111)", "r²SCAN+rVV10": -3.648, "PBEsol": -4.015, "RPBE": -2.88}], "agreement": {"margin": 0.02, "all methods": {"on_each_member's_sign": {"agree": 3, "disagree": 0}, "on_each_pair's_order": {"agree": 3, "disagree": 0}}, "PBEsol against r²SCAN+rVV10": {"on_each_member's_sign": {"agree": 3, "disagree": 0}, "on_each_pair's_order": {"agree": 3, "disagree": 0}, "mean_difference": -0.393, "mean_absolute_difference_as_percent_of_the_mean_size": 11.1, "mean_absolute_difference_in_changes_between_members_as_percent_of_their_mean_size": 26.4}, "RPBE against r²SCAN+rVV10": {"on_each_member's_sign": {"agree": 3, "disagree": 0}, "on_each_pair's_order": {"agree": 3, "disagree": 0}, "mean_difference": 0.778, "mean_absolute_difference_as_percent_of_the_mean_size": 22.0, "mean_absolute_difference_in_changes_between_members_as_percent_of_their_mean_size": 14.3}}}]}